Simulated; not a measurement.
{"formula": "Y4Pt3Au", "space_group": "Pmm2", "property": "electric field gradients and quadrupole couplings", "method": {"name": "r²SCAN", "program": "dft", "known_error": "These runs use's own PAW data, which differ from the ground state's."}, "notes": ["The gradients are for atoms at rest. Vzz is the tensor's principal value of largest size. A coupling is the size of eQVzz/h, for the isotope's tabulated quadrupole moment Q (Stone, IAEA, INDC(NDS)-0833, 2021). A site's number counts its element's sites in the structure's order.", "Spin–orbit coupling is left out, which can move the gradients at and beside Pt and Au. In our tests it moved some heavy elements' by next to nothing, and Bi's in Bi₂Se₃ by over half."], "caution": "Some of these results are doubtful; see the notes after them.", "structure": {"cell": {"a": 3.771, "b": 4.511, "c": 10.599}, "sites": [["Y", "1a", 0, 0, 0], ["Y", "1b", 0, 0.5, 0.2836], ["Y", "1c", 0.5, 0, 0.502], ["Y", "1d", 0.5, 0.5, 0.7706], ["Pt", "1a", 0, 0, 0.7278], ["Pt", "1b", 0, 0.5, 0.5529], ["Pt", "1c", 0.5, 0, 0.2261], ["Au", "1d", 0.5, 0.5, 0.0531]], "relaxed_in": "r²SCAN", "starting_structure": "a calculated one from the Alexandria database"}, "values": {"sites": {"Y1": {"Vzz_1e21_V_per_m2": -0.75, "asymmetry": 0.89}, "Y2": {"Vzz_1e21_V_per_m2": 1.52, "asymmetry": 0.95}, "Y3": {"Vzz_1e21_V_per_m2": 0.77, "asymmetry": 0.58}, "Y4": {"Vzz_1e21_V_per_m2": 1.81, "asymmetry": 0.22}, "Pt1": {"Vzz_1e21_V_per_m2": -14.6, "asymmetry": 0.73}, "Pt2": {"Vzz_1e21_V_per_m2": -15.8, "asymmetry": 0.51}, "Pt3": {"Vzz_1e21_V_per_m2": 13.9, "asymmetry": 0.97}, "Au": {"Vzz_1e21_V_per_m2": 17.7, "asymmetry": 0.8, "Vzz_axis": "along a", "isotope": "197Au", "quadrupole_coupling_size_MHz": 235, "highest_NQR_line_MHz": 129}}}, "ground_state": {"method": "r²SCAN", "program": "dft", "energy_above_hull_meV_per_atom": 7, "magnetic_order": "none"}, "notes_on_the_results": {"notes": ["By Löwdin's projections in the DFT code, Au's d orbitals hold 9.58 electrons, and dxy + dx²−y² − (dxz + dyz)/2 − dz² is −0.02, with z along the axis of Vzz. These counts move charge from anions to cations, so they compare only between sites with like neighbours, and to about 0.03 electron. A positive imbalance makes Vzz more positive, but uneven p orbitals, which aren't counted, often outweigh it.", "The gradient at Pt1, Pt2 and Pt3 is what is left of large parts that cancel.", "The gradient at Au is less sure than the known error says. Those of linear gold(I) were 11 to 38% too small, and those of square-planar gold(III) up to 1.9 mm/s off, most of all where the measured one is near zero.", "At Y1, Y2, Y3, Y4, Pt1, Pt2 and Pt3, a coarser mesh of k-points may change the gradient by up to a quarter, or by 0.04 × 10²¹ V/m² where it is small.", "We haven't compared a gradient at Pt1, Pt2 and Pt3 with measurement, so the known error doesn't cover it.", "Where the asymmetry is near 1, Vzz's sign and axis say little."]}, "run_times": {"this_property": ["r²SCAN single point with electric field gradients (8 atoms, 2,244 k-points): 5.0 min on 4 vCPUs (Intel Xeon).", "r²SCAN single point with electric field gradients on a coarser k-mesh as a check (8 atoms, 1,080 k-points): 3.6 min on 4 vCPUs (Intel Xeon).", "r²SCAN single point (8 atoms, 480 k-points): 32 s on 4 vCPUs (AMD EPYC).", "Together these used 36 vCPU-minutes."]}}